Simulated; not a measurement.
{"formula": "NaMgHgSb", "space_group": "F-43m", "property": "effective masses", "method": {"name": "r²SCAN without spin–orbit coupling or phonons, as the bare bands' conductivity masses, averaged over each edge's carriers at 300 K", "program": "The DFT code and BoltzTraP2 26.3.1", "known_error": "In our tests against HSE06 with spin–orbit coupling, r²SCAN's mean masses were 8% off for the electrons of 12 semiconductors and 13% off for the holes of nine, which were mostly too light."}, "notes": ["The distance to the next band is the least at one k-point, among the states within 0.1 eV of the edge.", "Spin–orbit coupling on its heavy atoms can change the masses markedly.", "Coordinates of k are in the reciprocal axes of the conventional cell.", "The remaining notes are on the crystal's structure and ground state.", "With spin–orbit coupling a gap in r²SCAN is usually too narrow, so it needn't be nearer the real one than the gap without."], "caution": "The crystal's structure or ground state is in some doubt; see the notes after the results.", "values": {"electron_mass_mₑ": 0.25, "electron_density_of_states_mass_mₑ": 2.8, "effective_density_of_conduction_states_at_300_K_per_cm3": 1.2e+20, "conduction_bottom_at": "near k = (0.57, 0.5, 0.42)", "distance_to_the_next_conduction_band_eV": 0.71, "hole_mass_mₑ": 0.17, "hole_density_of_states_mass_mₑ": 1.2, "effective_density_of_valence_states_at_300_K_per_cm3": 3.5e+19, "valence_top_at": "near k = (0.37, 0.37, 0)", "distance_to_the_next_valence_band_eV": 0.8}, "structure": {"cell": {"a": 7.268}, "sites": [["Na", "4a", 0, 0, 0], ["Mg", "4b", 0.5, 0.5, 0.5], ["Hg", "4c", 0.25, 0.25, 0.25], ["Sb", "4d", 0.75, 0.75, 0.75]], "relaxed_in": "r²SCAN", "starting_structure": "a calculated one from the Alexandria database"}, "ground_state": {"method": "r²SCAN", "program": "dft", "energy_above_hull_meV_per_atom": 127, "magnetic_order": "none"}, "notes_on_the_results": {"notes": ["The remaining notes are on the crystal's structure and ground state.", "Without spin–orbit coupling, a narrow gap in r²SCAN of a compound of Sb, Te, Hg or Tl can be too wide as well as too narrow."]}, "run_times": {"this_property": ["r²SCAN single point with band energies, 7 runs (4 atoms, 6×6×6 k-mesh): from 7 s (bands at 29 k-points) to 20 s (bands at 320 k-points) on 4 vCPUs (Intel Xeon), summing to 1.8 min.", "BoltzTraP2, band interpolation and Boltzmann transport (4 atoms, 2 bands, 622 irreducible k-points): 22 s on 4 vCPUs (AMD EPYC).", "Together these used 8.7 vCPU-minutes."]}}